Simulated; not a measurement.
{"formula": "NaFeTiS3", "space_group": "P2_1/m", "property": "relaxed structure and formation energy", "method": {"name": "r²SCAN", "program": "dft", "known_error": "On compounds other than oxides and halides in our tests, it missed measured formation enthalpies by 0.06 eV per atom and volumes by 1.6% on average. Its competing phases and elements may have used any of our builds. Put on one zero, their energies agreed within 0.13 meV per atom in nine of ten, but about one magnetic run in fifty ended in another state."}, "notes": ["A learned potential took the relaxation's first steps, and DFT finished it. No distortion of lower symmetry was looked for, except any that an order of spins or orbitals brings, so the crystal may be unstable against one.", "The hull is built from a list of measured and predicted phases of these elements, in the same method. Most of those were relaxed by a learned potential and then loosely by DFT, which in a few left the potential's cell as it was.", "In our tests the cohesive energies of 22 transition metals missed by 0.4 eV per atom on average, and a compound carries its elements' errors in proportion.", "A label such as S1 counts that element's sites, in the structure's order.", "Our list of phases has no other structure of this formula, so none was compared.", "Its gap is called direct or indirect in the zone of the magnetic cell, which is twice as large as the crystal's primitive cell and folds its bands.", "r²SCAN's large moments can open a gap in a chalcogenide or pnictide of Fe, Co or Ni that is really a metal, as FeSe is, though a real gap may also be over twice as wide.", "r²SCAN can choose the wrong magnetic order, or give one to a crystal that really has none.", "r²SCAN puts the magnetic metals Cr, Fe and Co too low in energy beside many of their compounds, so this crystal's energy above the hull may be too high."], "structure": {"cell": {"a": 7.625, "b": 3.559, "c": 8.915, "beta": 109.84}, "sites": [["Na", "2e", 0.224, 0.25, 0.2344], ["Fe", "2e", 0.0922, 0.25, 0.6148], ["Ti", "2e", 0.6891, 0.25, 0.159], ["S", "2e", 0.1008, 0.25, 0.8681], ["S", "2e", 0.5449, 0.25, 0.8585], ["S", "2e", 0.7731, 0.25, 0.4667]], "relaxed_in": "r²SCAN", "before_relaxation": {"source": "a calculated one from the Alexandria database", "space_group": "P2_1/m", "cell": {"a": 7.718, "b": 3.463, "c": 8.766, "beta": 109.68}, "sites": [["Na", "2e", 0.2118, 0.25, 0.2362], ["Fe", "2e", 0.0864, 0.25, 0.6032], ["Ti", "2e", 0.6832, 0.25, 0.1594], ["S", "2e", 0.1064, 0.25, 0.8612], ["S", "2e", 0.5524, 0.25, 0.8547], ["S", "2e", 0.7882, 0.25, 0.4658]]}}, "values": {"formation_energy_eV_per_atom": -1.244, "energy_above_hull_meV_per_atom": 10, "cohesive_energy_eV_per_atom": 4.46, "band_gap_eV": 0.15, "gap_is_direct": true, "least_direct_gap_eV": 0.15, "density_g_per_cm3": 3.25, "volume_Å3_per_atom": 18.96, "magnetic_order": "antiferromagnetic", "kind_of_order_is_decided_in_this_method": true, "net_moment_μB_per_formula_unit": 0.0, "dimensions_of_bonding": 3, "is_polar": false, "nearest_neighbours_Å": {"Fe–S": 2.24, "Ti–S": 2.46, "Na–S": 2.82}, "neighbours": {"Na": "7 S at 2.82 to 3.20 Å", "Fe": "4 S (1 at 2.24, 2 at 2.29 and 1 at 2.34 Å), 2 Fe at 2.72 Å and 2 Ti at 2.78 Å [FeS₄ tetrahedron, angles 102 to 117°]", "Ti": "6 S at 2.46 to 2.60 Å and 2 Fe at 2.78 Å [TiS₆ octahedron, angles 84 to 100°]", "S1": "1 Fe at 2.24 Å, 2 Ti at 2.46 Å and 3 Na (2 at 2.93 and 1 at 3.08 Å)", "S2": "3 Ti (2 at 2.49 and 1 at 2.53 Å) and 2 Na at 2.82 Å", "S3": "3 Fe (2 at 2.29 and 1 at 2.34 Å), 1 Ti at 2.60 Å and 2 Na at 3.20 Å"}, "shortest_distances_of_other_pairs_Å": {"Na–Na": 3.56, "Ti–Ti": 3.56, "Na–Fe": 3.6, "Na–Ti": 3.83}, "lowest_mixture_of_other_formulas": [{"formula": "Na2Ti3S6", "space_group": "C2/m", "share_of_atoms": 0.611, "formation_energy_eV_per_atom": -1.604, "structure_is_from": "Alexandria"}, {"formula": "FeS", "space_group": "P4/nmm", "share_of_atoms": 0.185, "formation_energy_eV_per_atom": -0.55, "structure_is_from": "the Materials Project"}, {"formula": "Na3Fe2S4", "space_group": "Pnma", "share_of_atoms": 0.167, "formation_energy_eV_per_atom": -1.039, "structure_is_from": "the Materials Project"}, {"formula": "Fe", "share_of_atoms": 0.037}], "energy_above_that_mixture_meV_per_atom": 10}, "notes_on_the_results": {"notes": ["Through its 7 S, Na shares faces with 2 Na, edges with 2 Na, 3 Fe and 4 Ti, and corners with 3 Fe and 6 Ti. Through its 4 S, Fe shares edges with 3 Na, 2 Fe and 2 Ti, and corners with 3 Na, 2 Fe (Fe–S–Fe 102°) and 1 Ti. Through its 6 S, Ti shares edges with 4 Na, 2 Fe and 4 Ti, and corners with 6 Na and 1 Fe.", "The formation energy is relative to bcc Na, ferromagnetic bcc Fe, ω-Ti (lower in r²SCAN than its usual form) and orthorhombic S₈."]}, "run_times": {"relaxation_and_ground_state": ["The learned potential PET-OMat, first guess at the structure, which DFT may not use (12 atoms): 7 s on 4 vCPUs (AMD EPYC).", "r²SCAN single point (12 atoms, 48 k-points, spin-polarised): 63 s on 4 vCPUs (Intel Xeon).", "r²SCAN single point, 4 runs (12 atoms, spin-polarised, light settings): from 26 s (192 k-points) to 35 s (200 k-points) on 16 vCPUs (Intel Xeon), summing to 2.1 min.", "r²SCAN relaxation, 6 runs: from 17 s (12 atoms, 168 k-points, 9 steps) to 2.1 min (24 atoms, 90 k-points, spin-polarised, 9 steps) on 16 vCPUs, summing to 5.5 min.", "r²SCAN single point (12 atoms, 192 k-points, light settings): 18 s on 4 vCPUs (Intel Xeon).", "r²SCAN single point, 23 runs (spin-polarised): from 6 s (12 atoms, 216 k-points, light settings) to 51 s (24 atoms, 96 k-points) on 16 vCPUs, summing to 8.3 min.", "r²SCAN single point with band energies, 2 runs (24 atoms, 90 k-points, spin-polarised): 39 s (bands at 16 k-points) and 52 s (bands at 96 k-points) on 16 vCPUs (Intel Xeon).", "Together these used 4.7 vCPU-hours."]}}